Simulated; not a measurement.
{"formula": "MgCdZn2S4", "space_group": "I-42m", "property": "lattice thermal conductivity", "of": {"temperature_K": 300}, "method": {"name": "the phonons' Boltzmann equation with three-phonon, four-phonon and isotope scattering, and wave-like tunnelling between branches, on forces from r²SCAN", "program": "The DFT code, phono3py 4.13 and FourPhonon 1.3, with our own scripts for the force constants", "known_error": "In our test of r²SCAN near 300 K on 44 crystals that are bonded in three dimensions, it lay typically 13% above single crystals' measured values and 50% above polycrystals', and one in ten was off by a factor of 2."}, "notes": ["Mg and Cd are ordered here on sites with like surroundings, over which a real sample may mix them at random. The conductivity is the ordered model's. Scattering by disorder is left out, so the disordered alloy's may be several times lower, above all where it mixes unlike masses.", "The conductivity is a mean over directions, for the perfect lattice as it is at 0 K, whether or not that survives to this temperature.", "The force constants were fitted to the forces in 140 randomly displaced supercells, with Born charges found by perturbation theory with r²SCAN.", "The strongest bonds set the cubic forces' share, which says little of a loosely held atom.", "The carriers' medians are weighted by the heat that each mode carries, and that of the free path needn't be the product of the other two. These medians follow whichever modes still carry the heat, so more scattering can raise them.", "Branches are counted from the lowest at each wavevector.", "The phonons' mesh has 1,210 wavevectors, and a listed mode's share of the heat is that of all its equivalent wavevectors together. The modes nearest Γ also stand for the longer waves that the mesh misses, so their shares, and those of the lowest frequencies, depend on the mesh.", "Tunnelling between branches is in the conductivity, and is left out of the shares of the heat and of the medians.", "The grains' walls are taken to scatter every phonon. The values by axis within one grain have the bulk crystal's tunnelling.", "Wavevectors q are in the reciprocal axes of the conventional cell.", "The remaining notes are on the crystal's structure and ground state.", "The gap in r²SCAN is typically 20 to 30% too narrow, by our tests."], "values": {"conductivity_W_per_m_K": 11, "conductivity_by_axis_W_per_m_K": {"a": 11, "b": 11, "c": 10}, "isotopically_pure_conductivity_W_per_m_K": 11, "conductivity_in_100_nm_grains_W_per_m_K": 4.2, "conductivity_by_axis_within_one_100_nm_grain_W_per_m_K": {"a": 4.5, "b": 4.5, "c": 3.6}, "frequency_below_which_heat_is_carried_in_100_nm_grains_cm-1": {"50%": 53, "90%": 131}, "percent_of_heat_by_the_lowest_three_branches_in_100_nm_grains": 68, "lattice_thermal_diffusivity_mm2_per_s": 6.4, "isochoric_heat_capacity_MJ_per_m3_K": 1.72, "heat_carriers": {"median_free_path_nm": 210, "median_speed_km_per_s": 2.5, "median_lifetime_ps": 76, "percent_of_heat_capacity_that_carries_half_the_heat": 0.51}, "frequency_below_which_heat_is_carried_cm-1": {"50%": 40, "90%": 88}, "percent_of_heat_by_frequency_cm-1": {"0 to 20": 17, "20 to 40": 33, "40 to 60": 34, "60 to 80": 4, "80 to 100": 3, "100 to 120": 3, "120 to 140": 2, "over 140": 3}, "percent_of_heat_by_branch": {"1": 34, "2": 30, "3": 23, "4": 1, "5": 2, "6": 1, "7 to 24": 8}, "modes_that_carry_the_most_heat": [{"branch": 3, "at": "q = (1/11, 0, 0)", "equivalent_wavevectors": 4, "frequency_cm-1": 26, "speed_km_per_s": 4.7, "lifetime_ps": 190, "percent_of_heat": 5.4}, {"branch": 1, "at": "q = (1/11, 0, 0)", "equivalent_wavevectors": 4, "frequency_cm-1": 15, "speed_km_per_s": 2.7, "lifetime_ps": 560, "percent_of_heat": 5.3}, {"branch": 2, "at": "q = (1/11, 0, 0)", "equivalent_wavevectors": 4, "frequency_cm-1": 16, "speed_km_per_s": 2.9, "lifetime_ps": 450, "percent_of_heat": 4.7}, {"branch": 3, "at": "q = (1/11, 0, 1/5)", "equivalent_wavevectors": 8, "frequency_cm-1": 41, "speed_km_per_s": 4.8, "lifetime_ps": 78, "percent_of_heat": 4.1}, {"branch": 3, "at": "q = (0, 0, 1/5)", "equivalent_wavevectors": 2, "frequency_cm-1": 30, "speed_km_per_s": 4.9, "lifetime_ps": 180, "percent_of_heat": 3.1}, {"branch": 3, "at": "q = (1/11, 1/11, 1/5)", "equivalent_wavevectors": 8, "frequency_cm-1": 53, "speed_km_per_s": 4.7, "lifetime_ps": 65, "percent_of_heat": 2.9}, {"branch": 3, "at": "q = (1/11, 1/11, 0)", "equivalent_wavevectors": 4, "frequency_cm-1": 40, "speed_km_per_s": 4.9, "lifetime_ps": 86, "percent_of_heat": 2.3}, {"branch": 1, "at": "q = (1/11, 0, 1/5)", "equivalent_wavevectors": 8, "frequency_cm-1": 17, "speed_km_per_s": 2.1, "lifetime_ps": 230, "percent_of_heat": 2.2}], "heat_capacity_weighted_anharmonic_linewidth_percent_of_frequency": 1.3, "cubic_forces_at_classical_thermal_displacements_percent_of_harmonic": 21, "four_phonon_percent_of_heat_carrying_phonons_scattering": 13, "tunnelling_percent_of_conductivity": 1}, "structure": {"cell": {"a": 5.55, "c": 11.262}, "sites": [["Mg", "2a", 0, 0, 0], ["Cd", "2b", 0, 0, 0.5], ["Zn", "4d", 0, 0.5, 0.25], ["S", "8i", 0.2425, 0.2425, 0.1347]], "relaxed_in": "r²SCAN", "starting_structure": "a calculated one from the Alexandria database"}, "ground_state": {"method": "r²SCAN", "program": "dft", "energy_above_hull_meV_per_atom": 25, "magnetic_order": "none"}, "notes_on_the_results": {"notes": ["The conductivity would be 15% higher without four-phonon scattering, and unchanged in the relaxation-time approximation.", "Our own correction for the longest sound waves, which phono3py's mesh samples poorly, gives 16% of the conductivity.", "By the fitted force constants, the lowest optical mode at Γ is 77 cm⁻¹, moving the atoms mostly perpendicular to c, with 48% of its kinetic energy on Cd, 37% on Zn and 14% on S; and the lowest mode of the waves that double the cell, at q = (1/2, 1/2, 0), is 55 cm⁻¹, with 67% of its kinetic energy on Cd, 17% on S and 15% on Zn.", "A separate calculation of its harmonic spectrum, by frozen waves, found no imaginary mode at its own wavevectors."]}, "run_times": {"this_property": ["Drawing of randomly displaced supercells: 1 s on 4 vCPUs (AMD EPYC).", "r²SCAN single point, 66 runs: from 8 s (40 atoms, 12 k-points) to 32 s (40 atoms, 9 k-points) on 16 vCPUs, summing to 14 min.", "r²SCAN single point, 78 runs: from 10 s (24 atoms, 9 k-points) to 33 s (32 atoms, 12 k-points) on 4 vCPUs (AMD EPYC), summing to 30 min.", "r²SCAN DFPT permittivity and Born charges with their ground state (8 atoms, 5×5×5 k-mesh, further k-points of its own for the field's response): 18 s on 16 vCPUs (Intel Xeon).", "phono3py and FourPhonon, phonon Boltzmann transport with three-phonon scattering and randomly sampled four-phonon processes, after a fit of force constants to given forces (8 atoms, 1,210 three-phonon q-points): 2.9 min on 16 vCPUs (AMD EPYC).", "Together these used 6.7 vCPU-hours."]}}